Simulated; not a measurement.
{"reaction": "CF2 → CF + F", "what": "Loss of F from difluorocarbene as a radical, in the gas", "about": "Each species is calculated as one uncharged molecule in vacuum, in its lowest form found, whatever its form in a real solid, liquid or vapour. Molecules are chosen to fill series, and some have never been made.", "series": ["Loss of F from MF2 as a radical, in the gas", "Loss of X from CX2 as a radical, in the gas", "Loss of F from CFₙ as a radical, in the gas"], "method": {"program": "The DFT code, in Gaussian basis sets, with all electrons and scalar relativity (X2C).", "structures": "Shapes, conformers and spins were searched with the learned potential OrbMol-v2. The lowest few of each spin were then relaxed in PBE0-D3(BJ), which also gave the harmonic vibrations. That used x2c-TZVPPall on C and H, and the energies' basis on other atoms.", "energies": "Single points on those structures, each with a search for lower electronic states, in x2c-TZVPPall (quadruple zeta from K on) with added diffuse functions, and with no counterpoise correction. Open shells are unrestricted, and so is a singlet where that lowers it. Each species has the spin that is lowest in ωB97M-V, which is the main method. ωB97M(2) is a double hybrid.", "CCSD(T)": "On restricted Hartree–Fock orbitals, in x2c-TZVPPall, plus MP2's change on going to x2c-QZVPPall with added diffuse functions. Hf to Hg instead have cc-pwCVTZ-PP and cc-pwCVQZ-PP, with core potentials. The valence is correlated, with any shells just under it, and the rest is frozen. It isn't extrapolated to a complete basis.", "thermal_terms": "An ideal gas at 1 bar, of rigid rotors with PBE0-D3(BJ)'s unscaled harmonic vibrations. The entropy of modes under about 100 cm⁻¹ is damped by Grimme's formula. Only one conformer counts, so entropies and free energies of floppy molecules are rough. All the methods share these terms, and the spin–orbit shift.", "charges_and_bond_orders": "Intrinsic charges and spin populations come from the DFT code's own form of intrinsic atomic orbitals, and bond orders are Wiberg–Mayer indices in similar orbitals.", "spin_orbit_coupling": "Only degenerate radicals' first-order lowering is counted, from their PBE0 orbitals, or for a free atom from the DFT code's built-in PBE atom."}, "check_against_measurements": "On 36 measured main-group bond enthalpies (nearly all to H, halogens or alkyls, and none of them to Ga or In), ωB97M-V is off by a mean of 10 kJ/mol (3.1%), and passes the marks that were set beforehand. Its changes between like molecules are 18% off, and 40 of the 40 clear ones have the right sign. The other methods' mean errors are PBE0-D3(BJ) 4.7% on 39, r²SCAN-D4 5.4% on 39, ωB97M(2) 3.3%, CCSD(T) 3.3% on 38. Cases that the two ωB97M functionals were probably fitted to don't count for those.", "check_of_the_search": "Of 139 random reactions that were searched again, with 2.5 times the effort and other random starts, 0 of 263 species and 2 of 32 saddles came out over 4 kJ/mol lower. The largest fall in a barrier was 41 kJ/mol (13%). The reaction enthalpies moved by a mean of 0.1 kJ/mol (0.04%). That leaves out 1 whose repeat hadn't ended.", "products_less_reactants": {"enthalpy_at_298_K_kJ_per_mol": {"ωB97M-V": 522.0, "PBE0-D3(BJ)": 509.7, "r²SCAN-D4": 513.2, "ωB97M(2)": 516.3, "CCSD(T)": 511.8}, "agreement": "The 5 values agree on its sign. They span 12 kJ/mol, or 2% of ωB97M-V's.", "its_parts_kJ_per_mol": {"ωB97M-V electronic energy": 529.3, "spin–orbit shift": -2.1, "PBE0-D3(BJ) zero-point energy": -10.5, "heating to 298 K": 5.3}, "PBE0-D3(BJ)_entropy_at_298_K_J_per_mol_K": 131, "ωB97M-V_Gibbs_energy_at_1_bar_kJ_per_mol": {"298 K": 483, "500 K": 456, "700 K": 428}, "D3(BJ)_dispersion's_part_of_PBE0's_value_kJ_per_mol": 0.8}, "the_broken_bond_in_PBE0-D3(BJ)": {"ligand": "F", "distances_Å": {"C–F": 1.296}, "bond_order": 1.15, "relaxed_force_constant_N_per_m": 601, "ligand's_intrinsic_charge_e": -0.21, "ligand's_Bader_charge_e": -0.68, "electronic_energy_to_part_the_unrelaxed_fragments_kJ_per_mol": 518, "their_relaxation_afterwards_kJ_per_mol": {"the rest": -2, "the ligand": 0}}, "ceilings_on_the_rate": {"method": "A rough ceiling, as no path was searched: the equilibrium constant, times the rate at which the two products would rejoin if every collision of hard spheres 5 Å across did so, and at most kT/h. A barrier to rejoining, a change of spin or the need to line up makes the real rate lower, perhaps by powers of ten. It's the forward rate alone, in the high-pressure limit, so a small molecule at a reactor's pressure can be far slower, and a surface far faster. The rates aren't checked against measurements, and an error of 10 kJ/mol changes one 8-fold at 300 °C. The methods share their entropies, whose error can be tenfold too, and isn't in the spread.", "200 °C": {"log10_of_the_rate_per_s": {"ωB97M-V": -40.7, "PBE0-D3(BJ)": -39.3, "r²SCAN-D4": -39.7, "ωB97M(2)": -40.1, "CCSD(T)": -39.6}, "spread_across_methods_in_powers_of_ten": 1.4, "in_ωB97M-V": {"set_by": "the products' parting", "ΔH_kJ_per_mol": 524, "log10_of_the_prefactor_of_exp(−ΔH/RT)_per_s": 17.2}}, "300 °C": {"log10_of_the_rate_per_s": {"ωB97M-V": -30.6, "PBE0-D3(BJ)": -29.5, "r²SCAN-D4": -29.8, "ωB97M(2)": -30.1, "CCSD(T)": -29.7}, "spread_across_methods_in_powers_of_ten": 1.1, "in_ωB97M-V": {"set_by": "the products' parting", "ΔH_kJ_per_mol": 525, "log10_of_the_prefactor_of_exp(−ΔH/RT)_per_s": 17.2}}, "400 °C": {"log10_of_the_rate_per_s": {"ωB97M-V": -23.5, "PBE0-D3(BJ)": -22.6, "r²SCAN-D4": -22.9, "ωB97M(2)": -23.1, "CCSD(T)": -22.8}, "spread_across_methods_in_powers_of_ten": 0.9, "in_ωB97M-V": {"set_by": "the products' parting", "ΔH_kJ_per_mol": 525, "log10_of_the_prefactor_of_exp(−ΔH/RT)_per_s": 17.2}}}, "species": [{"species": "CF2", "name": "difluorocarbene", "formula": "CF2", "spin": "singlet", "spins_tried": ["singlet", "triplet"], "starts_relaxed": {"by the learned potential": 14, "by DFT, until clearly higher": 6}, "in_PBE0-D3(BJ)": {"bonds_to_the_centre": [{"ligand": "F", "count": 2, "distances_Å": {"C–F": 1.296}, "bond_order": 1.15, "relaxed_force_constant_N_per_m": 601, "ligand's_intrinsic_charge_e": -0.21}], "angles_degrees": {"F–C–F": [105]}, "centre's_charge_e": {"intrinsic": 0.42, "Bader": 1.36}, "dipole_moment_D": 0.65, "highest_filled_level_eV": -8.83, "orbital_gap_eV": 6.51, "zero_point_energy_kJ_per_mol": 18.4, "entropy_at_298_K_J_per_mol_K": 241, "strongest_harmonic_infrared_bands_[cm⁻¹,km/mol]": [[680, 3], [1149, 380], [1254, 114]], "atoms_Å": "C 0.000 0.000 0.000; F -1.218 -0.413 0.160; F 0.526 -0.841 -0.835"}}, {"species": "CF", "name": "carbon monofluoride", "formula": "CF", "spin": "doublet", "⟨S²⟩_in_ωB97M-V": 0.752, "spins_tried": ["doublet", "quartet"], "starts_relaxed": {"by the learned potential": 18, "by DFT, until clearly higher": 2}, "in_PBE0-D3(BJ)": {"bonds_to_the_centre": [{"ligand": "F", "count": 1, "distances_Å": {"C–F": 1.269}, "bond_order": 1.35, "relaxed_force_constant_N_per_m": 769, "ligand's_intrinsic_charge_e": -0.14}], "centre's_charge_e": {"intrinsic": 0.14, "Bader": 0.68}, "centre's_intrinsic_spin_population": 0.92, "dipole_moment_D": 0.8, "highest_filled_level_eV": -6.26, "orbital_gap_eV": 3.47, "zero_point_energy_kJ_per_mol": 8.0, "entropy_at_298_K_J_per_mol_K": 213, "strongest_harmonic_infrared_bands_[cm⁻¹,km/mol]": [[1331, 198]], "atoms_Å": "C 0.000 0.000 0.000; F 0.878 -0.253 -0.881"}}, {"species": "F", "name": "fluorine atom", "formula": "F", "smiles": "[F]", "spin": "doublet", "⟨S²⟩_in_ωB97M-V": 0.752}], "run_times": ["search over shapes, conformers and spins, with the learned potential OrbMol-v2, 2 runs (2 to 3 atoms): 15 s each on 4 vCPUs (AMD EPYC).", "PBE0-D3(BJ) relaxations and vibrations, in the DFT code, 3 runs (1 to 3 atoms): 4 to 14 s each on 4 vCPUs (AMD EPYC).", "single points in four functionals, with PBE0's charges and bond orders, in the DFT code, 3 runs (1 to 3 atoms): 3 to 16 s each on 4 vCPUs (AMD EPYC).", "CCSD(T) in a triple-zeta basis, and MP2 in a quadruple-zeta one, in the DFT code, 3 runs (1 to 3 atoms): 4 s each on 4 vCPUs (AMD EPYC).", "PBE0-D3(BJ) single points of the two unrelaxed fragments, in the DFT code (2 atoms): 4 s on 4 vCPUs (AMD EPYC)."]}